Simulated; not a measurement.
{"formula": "Rb2Tl2S3", "space_group": "C2/m", "property": "relaxed structure and formation energy", "method": {"name": "r²SCAN+rVV10", "program": "our DFT code"}, "notes": ["A learned potential took the relaxation's first steps, and DFT finished it. No distortion of lower symmetry was looked for, except any that an order of spins or orbitals brings, so the crystal may be unstable against one.", "The values with spin–orbit coupling rest on a further run, with no atom moved. All the others leave it out. In our tests on six compounds, our DFT code and VASP differed by 0.01 eV per atom on average in the coupling's effect on the formation energy.", "The hull is built from a list of measured and predicted phases of these elements, in the same method. Most of those were relaxed by a learned potential and then loosely by DFT, which in a few left the potential's cell as it was.", "Without spin–orbit coupling, which lowers free atoms of Tl, Pb, Bi and Po, the cohesive energy is too high.", "A label such as S1 counts that element's sites, in the structure's order.", "The formation energy is relative to bcc Rb, hcp Tl and orthorhombic S₈.", "Our list of phases has no other structure of this formula, so none was compared.", "Without spin–orbit coupling, a narrow gap in r²SCAN+rVV10 of a compound of Sb, Te, Hg or Tl can be too wide as well as too narrow."], "caution": "Some of these results are doubtful; see the notes after them.", "values": {"formation_energy_eV_per_atom": -0.762, "energy_above_hull_meV_per_atom": 92, "cohesive_energy_eV_per_atom": 2.99, "band_gap_eV": 0.69, "gap_is_direct": false, "least_direct_gap_eV": 0.93, "density_g_per_cm3": 4.69, "volume_Å3_per_atom": 34.18, "magnetic_order": "none", "formation_energy_with_spin_orbit_eV_per_atom": -0.741, "band_gap_with_spin_orbit_eV": 0.69, "least_direct_gap_with_spin_orbit_eV": 0.93, "dimensions_of_bonding": 3, "is_polar": false, "nearest_neighbours_Å": {"Tl–S": 2.66, "Rb–S": 3.28}, "neighbours": {"Rb": "5 S (2 at 3.28, 2 at 3.33 and 1 at 3.41 Å) [RbS₅ square pyramid]", "Tl": "4 S (1 at 2.66, 1 at 2.72 and 2 at 2.84 Å) [TlS₄, with angles of 94, 101, 111 and 139°]", "S1": "2 Tl at 2.66 Å (180° apart) and 4 Rb at 3.28 Å", "S2": "3 Tl (1 at 2.72 and 2 at 2.84 Å) and 3 Rb (2 at 3.33 and 1 at 3.41 Å)"}, "shortest_distances_of_other_pairs_Å": {"Tl–Tl": 3.79, "Rb–Tl": 3.96}, "lowest_mixture_of_other_formulas": [{"formula": "Rb4Tl2S5", "space_group": "P-1", "share_of_atoms": 0.786, "formation_energy_eV_per_atom": -0.973, "structure_is_by_analogy": true}, {"formula": "Tl2S", "space_group": "P3", "share_of_atoms": 0.214, "formation_energy_eV_per_atom": -0.418, "structure_is_from": "the Materials Project"}], "energy_above_that_mixture_meV_per_atom": 92}, "structure": {"cell": {"a": 15.716, "b": 4.386, "c": 7.617, "beta": 114.29}, "sites": [["Rb", "4i", 0.3926, 0, 0.1584], ["Tl", "4i", 0.1619, 0, 0.3085], ["S", "2a", 0, 0, 0], ["S", "4i", 0.2251, 0, 0.6986]], "relaxed_in": "r²SCAN+rVV10", "before_relaxation": {"source": "a calculated one from the Alexandria database", "space_group": "C2/m", "cell": {"a": 15.811, "b": 4.517, "c": 7.786, "beta": 114.59}, "sites": [["Rb", "4i", 0.3918, 0, 0.1526], ["Tl", "4i", 0.1638, 0, 0.308], ["S", "2a", 0, 0, 0], ["S", "4i", 0.2223, 0, 0.6926]]}}, "notes_on_the_results": {"notes": ["With a gap as narrow as this crystal's, r²SCAN+rVV10 can put the wrong valley lowest, as it does in Ge.", "Through its 4 S, Tl shares edges with 2 Tl, and corners with 3 Tl (Tl–S–Tl 101 to 180°). That count leaves out Rb.", "The relaxed crystal is itself among the listed phases, one from Alexandria.", "No moments survive from a start with parallel spins.", "The band gap is indirect, from a point near k = (0.84, 0.23, 0.07) to a point near k = (0.36, 0, 0.07). The least direct gap lies at a point near k = (0.42, 0, 0.15). Here k is in the reciprocal axes of the conventional cell."], "on_the_method": {"known_error": "On compounds with a large volume per atom in our tests, it missed measured formation enthalpies by 0.06 eV per atom and volumes by 1.7% on average. Its competing phases and elements may have used any of our builds. Put on one zero, their energies agreed within 0.13 meV per atom in nine of ten, but about one magnetic run in fifty ended in another state."}}, "run_times": {"relaxation_and_ground_state": ["The learned potential PET-MAD, first guess at the structure, which DFT may not use (7 atoms): 14 s on 4 vCPUs (Intel Xeon).", "Our DFT code, r²SCAN+rVV10 single point, 3 runs (7 atoms): from 8 s (48 k-points) to 12 s (160 k-points) on 4 vCPUs (Intel Xeon), summing to 31 s.", "Our DFT code, r²SCAN+rVV10 relaxation (7 atoms, 80 k-points, 5 steps): 10 s on 16 vCPUs (Intel Xeon).", "Our DFT code, r²SCAN+rVV10 single point with band energies (7 atoms, 96 k-points, bands at 158 k-points): 8 s on 16 vCPUs (Intel Xeon).", "Our DFT code, r²SCAN+rVV10 single point with band energies, 2 runs (7 atoms, 96 k-points, bands at 52 k-points): 20 to 21 s each on 4 vCPUs (Intel Xeon).", "Our DFT code, r²SCAN+rVV10+SOC single point with band energies (7 atoms, 48 k-points, bands at 15 k-points): 8 s on 16 vCPUs (Intel Xeon).", "Together these used 13 vCPU-minutes."]}}